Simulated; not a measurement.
{"formula": "RhTe6Cl3", "space_group": "R-3c", "property": "refractive index and optical absorption", "method": {"name": "r²SCAN with spin–orbit coupling, by independent particles, with the shift that would give HSE06's gap without the coupling, and without excitons, local fields or phonons", "program": "dft", "known_error": "In our tests it missed 15 measured gaps of compounds of Tl, Pb or Bi by 0.4 eV on average, mostly too low, and eight refractive indices were 4% too high."}, "notes": ["Each transition is smeared by 0.1 eV, which limits how well an onset is placed.", "Local fields would lower the index and the absorption most for light polarised perpendicular to its chains.", "The onsets share the error of HSE06's gap. In our tests on 13 compounds of Ru, Rh or Os without moments, to which it gave under 2.3 eV, HSE06's gap was always wider than the measured one, by 0.35 eV on average.", "The remaining notes are on the crystal's structure and ground state.", "In our tests on compounds of Rh, Ir, Pd, Pt or Au with oxygen or a halogen, the gap in r²SCAN+rVV10 was typically 30 to 50% narrower than HSE06's, which may itself be too wide.", "With spin–orbit coupling a gap in r²SCAN+rVV10 is usually too narrow, so it needn't be nearer the real one than the gap without."], "caution": "Some of these results are doubtful; see the notes after them.", "structure": {"cell": {"a": 14.403, "c": 9.692}, "sites": [["Rh", "6a", 0, 0, 0.25], ["Te", "36f", 0.0782, 0.1766, 0.0941], ["Cl", "18e", 0.7318, 0, 0.25]], "relaxed_in": "r²SCAN+rVV10", "starting_structure": "a calculated one from the Materials Project"}, "values": {"refractive_index_at_long_wavelengths": 3.26, "electronic_permittivity": 10.6, "refractive_index_at_589_nm": 4.02, "refractive_index_at_589_nm_by_polarisation": {"across c": 3.89, "along c": 4.27}, "birefringence_at_long_wavelengths": 0.221, "birefringence_at_589_nm": 0.383, "abbe_number": null, "onset_of_direct_absorption_at_1_per_μm_eV": 1.61, "onset_above_band_gap_eV": 0.25, "onset_of_direct_absorption_at_10_per_μm_eV": 2.04, "direct_absorption_at_589_nm_per_μm": 11, "efficiency_of_an_ideal_solar_cell_0.5_μm_thick_by_direct_absorption_percent": 26.1}, "ground_state": {"method": "r²SCAN+rVV10", "program": "dft", "energy_above_hull_meV_per_atom": 0, "magnetic_order": "none"}, "notes_on_the_results": {"notes": ["Every transition is moved up by 0.42 eV, which without the coupling would make the least direct gap 1.82 eV, as in HSE06. The coupling narrows r²SCAN's least direct gap by 0.40 eV, to 1.00 eV, which the shift makes 1.42 eV. It narrows r²SCAN's band gap by 0.33 eV, and the same change turns the 1.69 eV in HSE06 into 1.36 eV.", "The polarisations' onsets lie close together: their spread, from where one reaches 1 per μm to where all do, is 0.07 eV.", "Up to 8 eV, the mean ε₂, smoothed by 0.1 eV, has a peak of 20 at 3.7 eV.", "Light of 589 nm lies above the direct gap, so the index there is the real part of a complex one, which we haven't tested and which can change fast with the wavelength. The mean index rises by 0.2616 from 656 to 486 nm, for an Abbe number of 11.5, which doesn't count, since the crystal absorbs at or near those wavelengths.", "Sunlight (AM1.5G) offers 34.5 mA/cm² above the band gap of 1.36 eV, of which a film 500 nm thick on a mirror, with no reflection at its front, absorbs 26.9 by direct transitions. With only the radiative loss of a perfect absorber with that gap, a film's efficiency would be 26.1%.", "Without the coupling, by the same functional and shift, absorption would reach 1 per μm at 1.83 eV, which is 0.14 eV above its band gap of 1.69 eV; at 589 nm the absorption would be 5.5 per μm and the index 4.18; a film's efficiency would be 23.4%.", "The remaining notes are on the crystal's structure and ground state.", "The ground state's band edges weren't searched for again with spin–orbit coupling, so its gap with that may be too wide."]}, "run_times": {"this_property": ["r²SCAN single point, 2 runs (20 atoms): 16 s (3×3×3 k-mesh) and 25 s (80 k-points) on 4 vCPUs (AMD EPYC).", "r²SCAN single point with band energies, 2 runs (20 atoms, 3×3×3 k-mesh): 10 s (bands at 15 k-points) and 13 s (bands at 37 k-points) on 16 vCPUs (AMD EPYC).", "HSE06 single point with band energies (20 atoms, 3×3×3 k-mesh, bands at 4 k-points): 69 s on 16 vCPUs (AMD EPYC).", "r²SCAN+SOC single point with band energies (20 atoms, 3×3×3 k-mesh, with a search for the band edges over many further k-points): 19 s on 16 vCPUs (AMD EPYC).", "r²SCAN+SOC single point with independent-particle optics (20 atoms, 5×5×5 k-mesh, 10×10×10 k-mesh for the optics, 494 bands): 13 min on 16 vCPUs (AMD EPYC).", "r²SCAN single point with independent-particle optics (20 atoms, 5×5×5 k-mesh, 10×10×10 k-mesh for the optics, 247 bands): 1.7 min on 16 vCPUs (AMD EPYC).", "r²SCAN single point with independent-particle optics (20 atoms, 28 k-points, 247 bands, k·p interpolation between the k-points): 2.0 min on 4 vCPUs (AMD EPYC).", "Together these used 4.5 vCPU-hours."]}}